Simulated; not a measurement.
{"formula": "U2Ni2In", "space_group": "P4/mbm", "property": "electric field gradients and quadrupole couplings", "method": {"name": "r²SCAN", "program": "our DFT code", "known_error": "In our tests on 74 crystals, none a known magnet or with a U, 83 quadrupole couplings lay typically 10% from the measured ones, but small ones can be far off, and in four salts with nearly degenerate d orbitals Fe's Mössbauer splittings were mostly 1.6 to 3 times too large."}, "notes": ["The gradients are for atoms at rest. Vzz is the tensor's principal value of largest size. A coupling is the size of eQVzz/h, for the isotope's tabulated quadrupole moment Q (Stone, IAEA, INDC(NDS)-0833, 2021).", "Spin–orbit coupling is left out, which can move the gradients at and beside U and In. In our tests it moved some heavy elements' by next to nothing, and Bi's in Bi₂Se₃ by over half.", "The gradient at Ni is less sure than the known error says. In our repeats of gradients over 0.3 × 10²¹ V/m² that passed our other checks, our DFT code's and VASP's sizes differed by over a quarter at 17 of 48 sites of Ni and 12 of 44 of Ir, against 4% of all others.", "The remaining notes are on the crystal's structure and ground state.", "A partly filled 5f shell has several states in r²SCAN, and a calculation can end in one that is up to 0.1 eV per atom above the lowest, with another gap and another ranking of the magnetic orders. In our tests, r²SCAN's volumes for metals with moments on uranium ran from 4% too small to 7% too large.", "DFT can miss strong correlation in the 5f bands of uranium, so the real states at the Fermi level may be quite different.", "r²SCAN can give a metal moments that are too large, or that the real one lacks, and can choose the wrong order."], "caution": "Some of these results are doubtful; see the notes after them.", "structure": {"cell": {"a": 7.479, "c": 3.522}, "sites": [["U", "4g", 0.1722, 0.6722, 0], ["Ni", "4h", 0.3749, 0.8749, 0.5], ["In", "2b", 0, 0, 0.5]], "relaxed_in": "r²SCAN", "starting_structure": "a calculated one from the Materials Project"}, "values": {"sites": {"U": {"Vzz_1e21_V_per_m2": null}, "Ni": {"Vzz_1e21_V_per_m2": 5.9, "asymmetry": 0.16, "isotope": "61Ni", "quadrupole_coupling_size_MHz": 23.1, "highest_NQR_line_MHz": 11.6}, "In": {"Vzz_1e21_V_per_m2": 5.46, "asymmetry": 0.0, "Vzz_axis": "along c", "isotope": "115In", "quadrupole_coupling_size_MHz": 102, "highest_NQR_line_MHz": 17.0}}}, "ground_state": {"method": "r²SCAN", "program": "our DFT code", "energy_above_hull_meV_per_atom": 98, "magnetic_order": "antiferromagnetic"}, "notes_on_the_results": {"notes": ["In 10²¹ V/m², Vzz comes out as +12.9 (asymmetry 0.66) at U. That isn't given as a value, since the f shell may be partly filled, and this calculation can't be relied on for which of its orbitals are filled.", "By Löwdin's projections, In's p orbital along the axis of Vzz holds 0.66 electrons, and the two across it 0.75 each on average. These counts move charge from anions to cations, so they compare only between sites with like neighbours, and to about 0.03 electron. In our tests an imbalance of under 0.2 electron followed the gradient poorly.", "At Ni, a coarser mesh of k-points may change the gradient by up to a quarter, or by 0.04 × 10²¹ V/m² where it is small.", "The gradients are those of the magnetic state, whose order, uneven filling of the orbitals or slight distortion can give a site a gradient or an asymmetry that the structure's symmetry forbids. Where it makes a site's atoms differ, the largest is given. Vzz runs from +5.25 to +5.46 at In. An NQR line leaves out the hyperfine field of that order, which would split it.", "The remaining notes are on the crystal's structure and ground state.", "The ground state's moments on uranium are the spins alone, without the orbital moments that spin–orbit coupling brings. The real moments on uranium, and their order, may be quite different, and in many such metals they vanish."]}, "run_times": {"this_property": ["Our DFT code, r²SCAN single point with electric field gradients (20 atoms, 500 k-points, spin-polarised): 9.1 min on 32 vCPUs (AMD EPYC).", "Our DFT code, r²SCAN single point with electric field gradients (20 atoms, 256 k-points, spin-polarised): 11 min on 16 vCPUs (AMD EPYC).", "Our DFT code, r²SCAN single point (20 atoms, 256 k-points, spin-polarised): 10 min on 16 vCPUs (AMD EPYC).", "Together these used 11 vCPU-hours."]}}